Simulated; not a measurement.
{"material": "amorphous Sb₄₉Te₅₁", "family": "selector and phase-change alloys", "design": {"base": "Te", "second": "Sb", "second_percent": 49, "third": null, "third_percent": 0, "fourth": null, "fourth_percent": 0}, "nominal_atomic_percent": {"Sb": 49.0, "Te": 51.0}, "method": "One cell of this glass, which learned potentials quenched from the melt and DFT then relaxed. One cell's values scatter about the glass's. The melts were cooled under a load, which was chosen to bring six trial glasses near their measured densities. So fast a quench leaves more disorder than a real glass has, and the composition may really crystallise or unmix. The cells were relaxed in r²SCAN+rVV10 at one k-point, without spin, first by VASP and then more tightly by our DFT code, which moved this cell's atoms by up to 1.32 Å. The density, the neighbours, the spectrum and HSE06's levels are our DFT code's, of the cells as it left them. The moduli, the formation energy and any dielectric constant are VASP's, of the cells as VASP had left them. A cell counts as relaxed if no force is over 0.15 eV/Å. A learned potential proposes how the ions follow a strain or a field, and directions in which it slides are pinned. That can leave one cell's modulus a fifth too high. The moduli are Voigt's averages, an upper bound. Neighbours are counted within 0.4 Å of the sum of their covalent radii but not across four-membered rings, and their means are over the atoms. The mean bond length averages each kind of bond's median. The formation energy is from the elements' crystals and molecules, whose runs had their own cutoff and k-meshes, with no correction. The electrons' responses are plain r²SCAN's. The spectrum is our DFT code's, of independent electrons on a 2×2×2 mesh, with the empty bands raised by HSE06's shift. Tauc's line is fitted where α is 100,000 to 400,000 per cm. The index is at 1550 nm, from that spectrum alone. The index leaves out the defects' absorption, below the Tauc gap or under 0.25 eV in r²SCAN. A nearly gapless cell's index can be a fifth from the others'. In plain r²SCAN this cell's gap is 0.61 eV at Γ, but 0.32 eV on the spectrum's mesh, so a gap at Γ overstates its band gap.", "check_against_measurements": {"summary": "Against measurements on chalcogenide films and glasses, this method's mean error, and its root-mean-square error in a change, were: density 3% low and 4% (32 cases, and 1 with no value); Young's modulus 14% low and 20% (32 cases); index 7% high and 11% (18 cases); dielectric constant κ 4% high and 24% (8 cases, and 2 with no value); Tauc gap 22% low and 29% (27 cases). Over amorphous materials of all sorts, they were 1% high and 2% for 50 bond lengths, and 1% high and 13% for 53 coordination numbers. Between like materials the Tauc gap did no better than predicting no change. There were too few cases to judge dielectric constant κ. No formation energy or thermal conductivity was compared. The check didn't have our DFT code's relaxation, spectra and levels, so the errors with those are untested.", "properties": {"density": {"bar": "met", "least_change_taken_as_resolved": "10%"}, "Young's modulus": {"bar": "missed, with an error in a change of 20%, against a bar of 13% and 44% for predicting no change", "least_change_taken_as_resolved": "22%"}, "refractive index": {"bar": "missed, with an error in a change of 11%, against a bar of 3.5% and 22% for predicting no change", "least_change_taken_as_resolved": "13%"}, "mean bond length": {"bar": "missed, with an error in a change of 2.7% among films, against a bar of 2% and 22% for predicting no change", "least_change_taken_as_resolved": "4%"}, "mean coordination number": {"bar": "missed, with an error in a change of 13% (15% among films), against a bar of 10% and 69% for predicting no change", "least_change_taken_as_resolved": "17%"}}, "failed": {"Tauc gap, between like materials": "an error in a change of 29%, against a bar of 9% and 24% for predicting no change"}}, "atoms_in_the_cell": {"Sb": 48, "Te": 50}, "density_g_per_cm3": 5.84, "youngs_modulus_gpa": null, "mean_coordination": 2.694, "mean_bond_length_angstrom": 2.892, "formation_energy_ev_per_atom": 0.024, "refractive_index": 4.949, "tauc_gap_ev": 0.627, "bulk_modulus_gpa": null, "shear_modulus_gpa": null, "hse06_gap_between_levels_at_gamma_ev": 0.831, "failures": ["It gave no response to a field. As VASP had left it, its gap in r²SCAN is under 0.25 eV, which is too narrow for a finite field."], "structure_from_the_learned_potential": {"cubic_cell_side_angstrom": 14.843, "positions_angstrom": {"Sb": [[8.217, 4.4, 11.199], [9.825, 7.635, 9.073], [7.866, 11.668, 8.851], [3.914, 1.529, 6.254], [0.252, 1.763, 3.033], [5.346, 6.0, 6.542], [3.11, 6.074, 11.701], [12.577, 13.571, 6.236], [9.414, 5.948, 3.456], [12.108, 9.758, 7.71], [6.249, 14.354, 0.135], [14.418, 13.467, 14.714], [4.626, 13.509, 2.667], [1.134, 11.636, 8.815], [5.135, 7.577, 0.067], [1.237, 2.368, 10.473], [11.845, 13.28, 12.775], [7.32, 2.197, 4.033], [14.706, 4.391, 1.593], [11.73, 5.338, 6.851], [6.845, 11.111, 0.617], [11.83, 3.264, 11.932], [8.793, 8.25, 6.409], [2.768, 5.821, 7.835], [0.509, 14.097, 4.855], [5.775, 12.039, 10.888], [13.144, 1.383, 8.083], [0.924, 9.184, 10.438], [8.695, 9.717, 2.406], [0.787, 4.208, 12.717], [2.636, 2.026, 14.231], [11.1, 8.893, 13.81], [4.742, 14.285, 9.359], [13.328, 8.471, 2.265], [14.766, 10.634, 14.231], [13.899, 12.579, 2.645], [2.693, 7.317, 3.179], [10.804, 2.058, 4.192], [0.725, 10.254, 6.109], [7.682, 13.939, 12.19], [5.367, 10.457, 4.704], [12.245, 10.845, 5.031], [3.009, 0.104, 11.875], [8.233, 1.072, 8.567], [1.862, 14.801, 1.257], [9.047, 3.185, 0.319], [4.08, 4.936, 4.117], [2.357, 10.47, 12.689]], "Te": [[3.056, 8.588, 5.733], [5.463, 2.171, 14.612], [13.959, 2.466, 14.173], [10.304, 3.421, 9.468], [6.089, 3.282, 6.881], [14.435, 4.113, 8.731], [3.951, 13.097, 13.859], [7.133, 12.678, 3.744], [9.415, 12.087, 13.661], [6.419, 9.435, 7.502], [14.464, 8.114, 7.615], [9.206, 4.391, 6.021], [5.449, 5.391, 13.068], [13.139, 3.292, 5.351], [2.623, 4.415, 1.211], [6.971, 4.552, 2.52], [10.102, 5.598, 12.917], [9.503, 10.975, 5.945], [9.692, 13.947, 10.041], [6.456, 14.194, 6.981], [9.462, 10.007, 10.51], [13.384, 0.87, 10.921], [9.965, 14.667, 6.021], [0.943, 13.118, 11.566], [0.153, 6.385, 3.899], [12.938, 10.718, 11.893], [9.088, 7.484, 0.76], [0.776, 10.197, 2.345], [8.707, 0.754, 1.878], [3.895, 11.495, 8.356], [13.422, 7.31, 14.439], [11.682, 7.455, 4.948], [11.182, 4.24, 1.965], [13.868, 5.74, 10.974], [3.57, 8.197, 9.806], [0.94, 0.49, 7.727], [4.285, 10.532, 1.796], [7.269, 6.533, 9.64], [3.728, 3.857, 9.68], [12.569, 0.614, 2.359], [10.189, 1.338, 13.299], [12.726, 12.326, 8.797], [11.667, 10.727, 1.092], [4.568, 1.545, 3.438], [2.414, 7.841, 14.076], [2.028, 3.695, 5.688], [6.502, 9.341, 13.242], [6.367, 1.528, 10.758], [6.64, 8.141, 3.666], [3.012, 12.857, 5.171]]}}, "structure_relaxed_by_dft": {"cubic_cell_side_angstrom": 15.148, "positions_angstrom": {"Sb": [[8.518, 4.734, 11.513], [10.25, 8.046, 9.198], [8.148, 12.356, 8.75], [3.977, 1.69, 6.517], [0.241, 1.139, 3.719], [5.26, 6.074, 6.774], [3.23, 6.161, 12.074], [12.635, 13.994, 6.255], [9.508, 5.954, 3.51], [12.47, 10.06, 7.603], [6.22, 14.666, 0.22], [14.147, 13.174, 13.537], [4.906, 13.747, 2.78], [1.276, 11.667, 8.741], [5.358, 7.787, 15.107], [0.976, 2.468, 10.814], [11.494, 12.018, 11.622], [7.379, 2.278, 4.003], [14.686, 5.066, 2.101], [11.939, 5.525, 6.777], [7.138, 11.382, 0.571], [12.187, 3.132, 12.175], [9.045, 8.567, 6.535], [2.719, 5.872, 8.138], [0.513, 14.096, 5.623], [6.117, 12.45, 10.853], [13.502, 1.55, 8.373], [1.291, 9.256, 10.42], [8.948, 9.909, 2.394], [0.955, 4.203, 13.185], [2.157, 1.679, 14.983], [11.331, 8.479, 14.366], [4.846, 14.781, 9.665], [13.702, 9.22, 2.46], [14.809, 10.387, 13.863], [14.662, 13.186, 1.242], [2.828, 7.308, 3.236], [10.988, 2.09, 4.359], [0.97, 10.232, 6.211], [7.841, 14.293, 12.414], [5.628, 10.709, 4.787], [12.505, 11.312, 4.999], [3.093, 0.158, 12.675], [8.327, 1.455, 8.927], [1.841, 14.734, 1.808], [9.193, 3.26, 0.226], [4.073, 4.993, 4.364], [2.328, 10.625, 12.759]], "Te": [[3.304, 8.713, 5.93], [4.978, 2.051, 15.117], [14.025, 3.019, 14.634], [10.434, 3.524, 9.712], [6.17, 3.426, 7.093], [14.444, 4.135, 9.325], [4.222, 13.144, 14.022], [7.366, 12.955, 3.967], [9.633, 12.484, 13.838], [6.789, 9.922, 7.634], [14.664, 8.268, 7.664], [9.361, 4.617, 6.137], [5.789, 5.614, 13.351], [13.327, 3.356, 5.473], [2.197, 4.925, 1.379], [6.993, 4.628, 2.586], [10.479, 5.536, 13.35], [9.798, 11.216, 5.757], [9.814, 14.57, 10.34], [6.493, 14.664, 7.35], [9.352, 10.337, 10.629], [13.463, 0.7, 11.139], [10.061, 0.047, 6.342], [1.113, 13.494, 11.676], [0.203, 7.008, 4.183], [13.114, 9.629, 11.647], [9.119, 7.598, 0.785], [0.901, 10.79, 1.872], [8.738, 0.864, 1.917], [3.98, 12.18, 8.178], [13.899, 7.338, 0.253], [11.923, 7.455, 4.732], [11.25, 4.233, 1.974], [15.081, 6.38, 11.731], [3.876, 8.079, 9.983], [0.962, 0.43, 8.002], [4.62, 10.815, 1.876], [7.762, 6.933, 9.934], [3.547, 3.861, 9.969], [12.76, 0.171, 3.067], [10.605, 1.382, 13.789], [13.075, 12.595, 8.789], [11.906, 10.838, 0.816], [4.614, 1.481, 3.699], [2.605, 8.103, 14.285], [2.017, 3.757, 5.931], [6.618, 9.7, 13.527], [6.502, 1.71, 11.095], [6.975, 8.4, 3.812], [3.257, 13.077, 5.429]]}}, "structure_as_vasp_had_left_it": {"cubic_cell_side_angstrom": 15.086, "positions_angstrom": {"Sb": [[8.347, 4.612, 11.427], [10.023, 7.914, 9.278], [8.121, 12.041, 8.846], [3.952, 1.56, 6.402], [0.394, 1.349, 3.481], [5.314, 5.987, 6.742], [3.214, 6.144, 12.109], [12.637, 13.875, 6.243], [9.353, 5.95, 3.424], [12.3, 9.988, 7.682], [6.225, 14.663, 0.091], [14.302, 13.415, 13.948], [4.759, 13.761, 2.708], [1.228, 11.642, 8.768], [5.429, 7.841, 15.064], [1.002, 2.437, 10.581], [12.032, 12.705, 12.155], [7.353, 2.285, 3.806], [14.66, 4.883, 1.802], [11.818, 5.483, 6.707], [7.193, 11.408, 0.609], [12.109, 3.261, 11.942], [8.966, 8.48, 6.549], [2.74, 5.877, 8.086], [0.565, 14.094, 5.218], [5.993, 12.255, 10.851], [13.427, 1.618, 8.2], [1.12, 9.252, 10.497], [8.965, 9.872, 2.43], [1.01, 4.057, 13.132], [2.151, 1.605, 14.795], [11.353, 8.576, 14.311], [4.748, 14.531, 9.542], [13.765, 8.934, 2.627], [14.846, 10.569, 14.139], [14.663, 12.818, 2.509], [2.771, 7.296, 3.25], [10.972, 2.067, 4.233], [0.812, 10.146, 6.244], [7.797, 14.164, 12.361], [5.572, 10.677, 4.757], [12.418, 11.163, 5.022], [3.036, 0.097, 12.475], [8.241, 1.288, 8.834], [1.793, 14.556, 1.728], [9.208, 3.378, 0.063], [4.06, 4.951, 4.34], [2.318, 10.648, 12.742]], "Te": [[3.174, 8.661, 5.941], [4.975, 2.091, 14.869], [13.989, 2.884, 14.537], [10.35, 3.507, 9.607], [6.107, 3.309, 7.073], [14.361, 4.203, 9.232], [4.16, 13.091, 13.965], [7.273, 12.913, 3.911], [9.795, 12.655, 13.958], [6.669, 9.746, 7.631], [14.495, 8.172, 7.702], [9.265, 4.513, 6.048], [5.785, 5.608, 13.348], [13.277, 3.374, 5.386], [2.283, 4.936, 1.182], [6.879, 4.636, 2.386], [10.331, 5.601, 13.173], [9.668, 11.149, 5.706], [9.758, 14.386, 10.253], [6.428, 14.529, 7.248], [9.6, 10.317, 10.643], [13.38, 0.775, 11.008], [10.078, 15.055, 6.19], [0.925, 13.407, 11.669], [0.167, 6.736, 4.135], [13.083, 10.037, 11.837], [9.097, 7.591, 0.756], [1.091, 10.48, 2.069], [8.723, 0.872, 1.765], [3.987, 11.877, 8.289], [13.92, 7.345, 0.187], [11.742, 7.453, 4.666], [11.204, 4.297, 1.927], [14.982, 6.322, 11.89], [3.744, 8.1, 10.03], [0.933, 0.465, 8.006], [4.639, 10.784, 1.812], [7.499, 6.79, 9.862], [3.555, 3.89, 9.994], [12.834, 0.528, 2.651], [10.576, 1.476, 13.568], [13.012, 12.553, 8.757], [11.911, 10.744, 0.969], [4.561, 1.537, 3.558], [2.641, 8.159, 14.29], [2.004, 3.724, 5.935], [6.716, 9.725, 13.452], [6.445, 1.553, 11.039], [6.932, 8.351, 3.791], [3.239, 13.071, 5.243]]}}, "notes_on_the_results": {"why_null": "Values of youngs_modulus_gpa, bulk_modulus_gpa and shear_modulus_gpa that aren't known to be sound are left out."}, "run_times": ["melt and quench on a learned NEP in LAMMPS, and an anneal on PET-MAD-S 1.6, 6 runs (98 to 102 atoms): 730 to 1,007 s each on 4 vCPUs (Intel Xeon).", "r²SCAN+rVV10 relaxation in our DFT code, 6 runs (98 to 102 atoms): 75 to 240 s each on 8 vCPUs (AMD EPYC, Intel Xeon).", "r²SCAN optical spectrum and HSE06 levels in our DFT code, 6 runs (98 to 102 atoms): 126 to 268 s each on 16 vCPUs (AMD EPYC, Intel Xeon)."]}